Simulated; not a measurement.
{"formula": "BaAg2U2S7", "space_group": "I4/mmm", "property": "plasma frequency and Fermi velocity", "method": {"name": "r²SCAN+rVV10", "program": "The DFT code and BoltzTraP2 26.3.1", "known_error": "In our tests on 28 metals, its plasma frequencies missed the measured ones by 13% in the median and were mostly too high, most of all in the magnets Fe and FeSn, at 1.7 and 2.6 times the measured."}, "notes": ["BoltzTraP2 interpolated the bands from 196 irreducible k-points. The sums over the Fermi surface are at 300 K, without spin–orbit coupling. The plasma frequency is Drude's, unscreened. All electrons are taken to have one mean free path λ, which isn't calculated. Correlations that make electrons heavier are left out.", "In reality an actinide's 5f bands are much changed by spin–orbit coupling and by correlation, which are left out, so these figures are only a rough guide wherever those bands reach the Fermi level.", "These are the figures of the magnetic order that is given, and can change much with that order.", "The remaining notes are on the crystal's structure and ground state.", "A partly filled 5f shell has several states in r²SCAN, and a calculation can end in one that is up to 0.1 eV per atom above the lowest, with another gap and another ranking of the magnetic orders. An order of the 5f electrons can distort a crystal far more here than it really does: in our tests it strained a cubic one by 3.5%.", "The ground state's moments on uranium are the spins alone, without the orbital moments that spin–orbit coupling brings. The real moments on uranium, and their order, may be quite different, or they may vanish.", "r²SCAN puts the filled 5f levels of uranium too high and the empty ones too low, which can close a gap.", "r²SCAN+rVV10 can give a metal moments that are too large, or that the real one lacks, and can choose the wrong order."], "caution": "Some of these results are doubtful; see the notes after them.", "values": {"plasma_frequency_eV": 0.82, "rms_fermi_velocity_1e5_m_per_s": 1.95, "resistivity_times_mean_free_path_1e-16_ohm_m2": 168, "lowest_plasma_frequency_eV": 0.14, "highest_plasma_frequency_eV": 1.0, "resistivity_times_mean_free_path_along_best_axis_1e-16_ohm_m2": 115, "resistivity_times_mean_free_path_along_worst_axis_1e-16_ohm_m2": null}, "structure": {"cell": {"a": 5.267, "c": 20.339}, "sites": [["Ag", "4d", 0, 0.5, 0.25], ["Ba", "2a", 0, 0, 0], ["U", "4e", 0, 0, 0.3725], ["S", "2b", 0, 0, 0.5], ["S", "4e", 0, 0, 0.2482], ["S", "8g", 0, 0.5, 0.1117]], "relaxed_in": "r²SCAN+rVV10", "starting_structure": "a calculated one from the Alexandria database"}, "ground_state": {"method": "r²SCAN+rVV10", "program": "dft", "energy_above_hull_meV_per_atom": 25, "magnetic_order": "antiferromagnetic"}, "notes_on_the_results": {"notes": ["The plasma frequency is 1.00 eV in the ab plane and 0.14 along c, with a root mean square of 0.82. On their own k-mesh, these sums have 0.16 states per eV and atom at the Fermi level.", "The resistivity times λ is 115 × 10⁻¹⁶ Ω m² in the ab plane and 2400 along c, with a harmonic mean of 168. A product of over 999 isn't given as a value, since it is only rough, and the k-mesh's noise can make it far too low.", "A plasma frequency under 0.2 eV may be mostly the k-mesh's noise.", "In this method it has few carriers, whose number rests on a slight overlap of the bands, so these figures are only rough.", "The remaining notes are on the crystal's structure and ground state.", "The crystal's relaxation moved far from the starting structure.", "The crystal's relaxation began in space group Immm with 12 atoms in the primitive cell, and ended within 0.03 Å of the higher symmetry of space group I4/mmm.", "The ground state's bands, in r²SCAN+rVV10, touch or overlap only slightly, and that functional can close a real gap.", "Spin–orbit coupling takes the ground state's density of states at the Fermi level from 0.14 to 0.20 per eV per atom."]}, "run_times": {"this_property": ["r²SCAN+rVV10 single point with band energies, 7 runs (24 atoms, 200 k-points, spin-polarised): from 68 s to 3.2 min (both of those: bands at 160 k-points) on 16 vCPUs, summing to 14 min.", "BoltzTraP2, band interpolation and Boltzmann transport, 3 runs (24 atoms): from 3 s (16 bands, 36 irreducible k-points) to 4 s (20 bands, 196 irreducible k-points) on 4 vCPUs (Intel Xeon), summing to 11 s.", "Together these used 3.7 vCPU-hours."]}}